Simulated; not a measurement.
{"formula": "Ti3CrCo2", "space_group": "Cmmm", "property": "magnetocrystalline anisotropy and orbital moments", "method": {"name": "r²SCAN with spin–orbit coupling, in the projected form, by second variation, summed by tetrahedra", "program": "dft", "known_error": "On 20 ferromagnetic metals in our tests, given their measured structures and orders, it had the measured easy direction for 16 and the anisotropy constant within a factor of two for 10, but another order can reverse its sign. r²SCAN has no unique form for spins that can tilt. On 60 random magnets with small cells, in the DFT code but with smearing, older PAW data and coarser k-meshes, the spin–orbit part in its multicollinear form, which we trust less, differed from the projected form's by a median of 21%, and had the other sign for 6. In the projected form, second variation came within 10% of self-consistent runs for 56 of the 58 of those that had both."}, "notes": ["The anisotropy field is 2K/M, the magnetic hardness is √(K/μ₀M²), and the bound on the energy product is for a coercivity as large as that field.", "The anisotropy is for 0 K, and includes the dipolar energy. We haven't tested the orbital moments against measurements.", "An element's sites are numbered as they come in the structure.", "The remaining notes are on the crystal's structure and ground state.", "r²SCAN puts the magnetic metals Cr, Fe and Co too low in energy beside many of their compounds, so one that has been made can seem unstable, most of all where that element is among its competing phases.", "r²SCAN can give a metal moments that are too large, or that the real one lacks, and can choose the wrong order."], "structure": {"cell": {"a": 4.271, "b": 12.812, "c": 2.973}, "sites": [["Ti", "2a", 0, 0, 0], ["Ti", "4i", 0, 0.3323, 0], ["Cr", "2c", 0.5, 0, 0.5], ["Co", "4j", 0, 0.1662, 0.5]], "relaxed_in": "r²SCAN", "starting_structure": "a calculated one from the Alexandria database"}, "values": {"anisotropy_constant_MJ_per_m3": 0.057, "anisotropy_energy_meV_per_magnetic_atom": 0.0097, "easy_axis": "c", "hard_axis": "a", "direction_is_clear_of_the_k_point_error": true, "anisotropy_field_T": 0.46, "magnetic_hardness_parameter": 0.85, "bound_on_the_energy_product_kJ_per_m3": 20, "spin_magnetisation_T": 0.31, "orbital_moments_μB": {"spins along c": {"Ti1": -0.013, "Ti2": -0.012, "Cr": -0.002, "Co": 0.046}, "spins along b": {"Ti1": -0.001, "Ti2": -0.015, "Cr": -0.005, "Co": 0.045}}}, "ground_state": {"method": "r²SCAN", "program": "dft", "energy_above_hull_meV_per_atom": 52, "magnetic_order": "ferromagnetic"}, "notes_on_the_results": {"notes": ["Spin–orbit coupling is added to the collinear state by second variation. In r²SCAN the spin moments within atomic spheres are Ti1 −0.44, Ti2 −0.46, Cr 1.62, Co 1.32 μB. The magnetic atoms are taken to be those of Cr and Co.", "The easiest direction is c. Spins along b cost 0.0097 meV per magnetic atom more, and along a, the hardest, 0.0104. The barrier between the first two is K = 0.057 MJ/m³, to within about 0.005 from the k-points and how they are summed.", "In meV per magnetic atom, the energy along b less that along c is made of +0.0060 from spin–orbit coupling in second variation with smearing, +0.0012 from removing the smearing and +0.0024 from the dipolar fields between the atoms (without a sample's shape). Half the change in each element's spin–orbit energy is Ti +0.0073, Cr −0.0108, Co +0.0091. That splits what two elements cause together equally between them, and would add up to the first part if second order were exact.", "Orbital moments are means over a site's atoms, projected on orthogonalised (Löwdin) atomic orbitals, in second variation, and positive where parallel to the atom's spin.", "The dipolar part is summed over the spin density of the run without spin–orbit coupling. It leaves out each atom's field on itself, taking an atom to be all the points that lie nearest to it. With touching spheres as the atoms, it would be +0.0027 meV per magnetic atom, in place of +0.0024.", "In its projected form, r²SCAN sees the spin density only along the direction that is being tested, so a tilt of the spins away from that direction has no exchange field.", "The finest k-mesh has 3,840 points. The directions' energies are summed on it by tetrahedra, which have no smearing but converge more slowly with the k-mesh. The density, the spin and orbital moments and the elements' shares have a Gaussian smearing of 0.1 eV. The PAW data and the cutoff, of 561 eV, are the defaults of the DFT code."]}, "run_times": {"this_property": ["r²SCAN single point (6 atoms, 480 k-points, spin-polarised): 18 s on 4 vCPUs (Intel Xeon).", "NumPy and SciPy, dipolar sum over the spin density: 3 s on 4 vCPUs (Intel Xeon).", "r²SCAN single point with force-theorem magnetic anisotropy, continued from the converged state (6 atoms, 480 k-points, 3,840-point k-mesh for the non-self-consistent bands, spin-polarised): 2.3 min on 4 vCPUs (Intel Xeon).", "Together these used 11 vCPU-minutes."]}}